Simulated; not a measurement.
{"material": "amorphous SiO₂/largely crystalline HfO₂ with an oxide layer of 75% Zr and 25% Ge", "family": "dipole layers between amorphous silica and largely crystalline hafnia", "design": {"dopant": "Zr", "codopant": "Ge", "share": 25}, "added_cations_1e14_per_cm2": {"Ge": 1.81, "Zr": 5.44}, "method": "Learned potentials made this structure. NEP89 quenched the two films, and PET-MAD relaxed them, and then, with every mass set to 25 u, melted the middle of the stack at 5000 K, held it at 3200 K for 4.5 ps, cooled it to 1400 K in 9 ps and then to 100 K, and relaxed it. r²SCAN at 500 eV (PAW, Γ point, dipole correction) then relaxed it for up to 12 steps, towards 0.12 eV/Å. Atoms tagged 0 stayed where the potentials put them, and those tagged 2 moved as one body. The undoped stacks' and crystalline oxides' values were calculated beforehand in the DFT code, with the same PAW files. A threshold shift is the vacuum step of a blank, which is the same stack with a layer of HfO₂, less this stack's.", "check_against_measurements": "This method missed its check: for six elements, differences between mean shifts were 0.32 V off, where 0.25 was allowed and predicting no change gives 0.44. That supports a large change's direction, and not its size. The other quantities are unchecked. No measured shift was compared for Ge. No measured shift was compared for Zr.", "limits": "There is no silicon channel, gate metal or fixed charge, and the layer was put at the interface by hand. The potentials have no explicit long-range electrostatics. PET-MAD's energies favour large dipoles more than r²SCAN's do, so it probably exaggerates differences between layers. The slab's free faces can set its gap. The melt's height is fixed by an assumed volume for each oxide, which the added thickness mostly repeats.", "note": "This is one small glass. Its step scatters from glass to glass by 0.6 to 1.2 V, depending on the layer, so only the mean of many is a prediction. A state's shares are as the DFT code divides it among the atoms, and another division would give other shares.", "zero_of_the_shifts": "The blank only adds HfO₂ to HfO₂, which should shift nothing, yet its vacuum step lies 0.26 ± 0.05 V from that of the stack with no layer, for an unknown cause. So the zero of these shifts is unsure by about that much, and those from the blank were mostly more negative than the measured ones. This layer's mean shift is negative from the blank and positive from the stack with no layer, so the calculation doesn't show which way it moves a threshold.", "threshold_shift_of_all_cells_V": {"mean": -0.097, "standard_error": 0.07, "cells": 127, "mean_from_the_stack_with_no_layer": 0.168}, "r2SCAN": {"vacuum_step_hafnia_less_silica_eV": -1.794, "slab_gap_eV": 3.853, "highest_filled_state_shares": {"O": 0.96, "Si": 0.0, "Hf": 0.02, "Ge": 0.0, "Zr": 0.02}, "lowest_empty_state_shares": {"O": 0.41, "Si": 0.0, "Hf": 0.13, "Ge": 0.07, "Zr": 0.38}, "threshold_shift_V": 0.206, "largest_force_left_eV_per_angstrom": 0.119, "dopants": {"Ge": {"effective_coordination_number": 3.94, "oxygen_bond_angstrom": 1.755, "share_of_its_oxygens_on_Si": 0.0, "share_of_its_oxygens_on_Hf": 0.88}, "Zr": {"effective_coordination_number": 5.67, "oxygen_bond_angstrom": 2.106, "share_of_its_oxygens_on_Si": 0.23, "share_of_its_oxygens_on_Hf": 0.81}}, "Si_O_Si_bridges": 43, "oxygens_on_one_Si": 10, "O_O_bonds": 0}, "structure_from_the_learned_potentials": {"cell_angstrom": [10.5, 10.5, 29.0], "elements": "O Si O O Si O O O O O O O Si Si O O Si Si O O Si O O O O O O Si Si O Si Si O Si Si Si O Si O O O Si Si O O O O O Si Si O O Si Si O O O O O O Si O O O O Si O O O O Si O O O O Hf O O Hf O O O O O O O Hf O O O O O O Hf O O O O Hf O O O Hf Hf O O Hf Hf O O O O O O O O Hf O Hf O Hf Hf O Hf O Hf O Hf O Hf Hf O Hf O O Hf O Hf Hf O O Hf O Hf O O Ge O O Ge Zr Zr O Zr O O Zr Zr O O O O Zr O O O O O", "tags": "111010100010011100000100100111111011000101011111000100100001010010110010122222112211112221212122112212111122211111121222122221212111212122211211111111111111111111111111", "positions_angstrom": [[2.706, 5.381, 10.404], [2.87, 7.497, 13.842], [9.996, 2.158, 11.038], [10.174, 3.996, 5.146], [5.668, 2.911, 10.924], [6.128, 1.006, 5.624], [5.569, 1.518, 10.06], [4.032, 7.667, 8.247], [0.287, 7.834, 7.462], [8.171, 8.088, 7.811], [5.086, 0.076, 12.723], [9.475, 1.37, 5.537], [5.433, 10.312, 6.518], [3.234, 4.115, 9.49], [9.943, 8.482, 9.751], [0.777, 9.1, 11.895], [9.619, 8.668, 8.211], [2.504, 10.096, 6.779], [2.319, 4.42, 5.524], [2.261, 8.677, 5.977], [0.765, 8.012, 5.917], [7.147, 6.895, 9.998], [1.303, 0.606, 6.406], [10.314, 9.224, 5.306], [8.734, 8.076, 11.95], [5.412, 8.695, 6.2], [7.575, 3.194, 5.448], [1.774, 5.546, 11.741], [4.752, 9.246, 11.871], [4.748, 3.918, 10.047], [7.296, 7.519, 11.498], [7.37, 7.251, 14.262], [10.284, 4.262, 9.717], [4.936, 7.294, 6.943], [8.363, 1.91, 10.961], [0.641, 3.257, 10.649], [6.409, 2.52, 7.75], [6.594, 1.3, 8.811], [6.242, 6.45, 7.39], [2.062, 2.96, 9.825], [8.523, 5.543, 8.37], [0.667, 8.044, 10.706], [10.264, 0.127, 6.19], [8.058, 1.184, 9.511], [1.106, 4.079, 11.986], [3.812, 8.294, 12.806], [6.884, 6.609, 12.835], [6.22, 8.709, 11.529], [9.132, 2.937, 5.854], [0.816, 5.0, 5.778], [6.099, 10.469, 8.001], [2.015, 7.845, 9.872], [6.217, 2.586, 6.125], [9.75, 4.507, 8.243], [2.522, 6.061, 13.113], [9.269, 3.171, 7.458], [0.504, 5.069, 7.376], [4.152, 6.164, 6.066], [0.719, 6.55, 5.214], [4.043, 9.383, 10.428], [3.755, 4.588, 6.297], [8.357, 4.113, 15.968], [2.544, 9.824, 8.372], [3.454, 4.271, 7.861], [0.538, 6.586, 11.467], [7.463, 6.754, 8.383], [7.303, 3.208, 10.962], [3.141, 7.59, 17.897], [3.888, 0.28, 6.377], [4.923, 3.544, 5.798], [3.225, 8.666, 9.246], [9.679, 10.195, 7.653], [1.393, 0.593, 20.01], [2.754, 2.45, 21.834], [0.028, 2.441, 22.029], [4.158, 7.691, 22.324], [2.786, 0.693, 23.785], [8.038, 0.693, 23.786], [2.604, 2.162, 19.745], [0.254, 7.347, 16.683], [0.022, 5.938, 22.033], [8.032, 4.192, 23.8], [3.567, 2.508, 15.53], [8.98, 7.608, 20.239], [3.58, 7.423, 15.325], [3.727, 7.673, 20.272], [9.405, 4.188, 22.325], [2.782, 4.19, 23.795], [0.347, 0.686, 23.844], [3.312, 4.897, 17.64], [2.746, 5.936, 21.837], [8.6, 6.279, 18.019], [7.995, 5.936, 21.839], [7.364, 6.18, 19.693], [8.005, 2.452, 21.839], [0.029, 9.436, 22.026], [6.776, 4.115, 19.66], [4.133, 4.296, 20.108], [1.496, 2.441, 23.417], [8.035, 7.689, 23.79], [0.869, 6.35, 19.342], [5.594, 7.696, 23.854], [10.074, 8.548, 13.36], [1.041, 0.842, 14.705], [6.385, 2.617, 17.378], [8.941, 2.063, 17.966], [4.158, 4.192, 22.324], [6.747, 2.444, 23.421], [5.275, 9.44, 22.033], [9.935, 10.356, 13.982], [3.098, 10.221, 17.847], [6.49, 7.949, 19.656], [5.735, 5.966, 18.194], [1.702, 4.074, 19.839], [5.408, 9.351, 16.915], [0.344, 7.689, 23.849], [5.15, 4.009, 18.351], [5.598, 0.692, 23.847], [9.41, 7.687, 22.322], [5.591, 4.192, 23.853], [7.6, 9.575, 19.806], [4.164, 0.694, 22.321], [2.783, 7.689, 23.792], [6.742, 5.941, 23.425], [5.279, 2.445, 22.032], [7.814, 2.324, 19.692], [5.271, 5.944, 22.038], [2.866, 9.47, 19.697], [2.752, 9.439, 21.836], [2.921, 5.973, 19.461], [10.053, 7.797, 18.527], [8.929, 9.487, 18.282], [1.495, 9.436, 23.417], [6.628, 0.779, 19.576], [8.004, 9.439, 21.837], [7.194, 0.316, 13.916], [0.341, 4.188, 23.851], [9.415, 0.688, 22.319], [6.745, 9.441, 23.419], [3.939, 0.641, 20.242], [0.324, 4.596, 17.343], [1.491, 5.936, 23.421], [0.846, 2.655, 15.4], [2.163, 3.336, 16.733], [6.535, 6.768, 15.548], [7.911, 1.034, 12.238], [0.237, 4.665, 19.123], [9.184, 0.754, 20.195], [7.446, 8.885, 14.222], [7.952, 2.517, 16.53], [4.038, 1.635, 13.629], [9.387, 5.748, 16.251], [2.926, 10.416, 15.368], [4.424, 0.721, 16.666], [2.198, 1.283, 13.151], [8.172, 1.341, 15.319], [2.015, 8.786, 16.55], [0.034, 0.533, 18.445], [1.059, 9.034, 18.762], [8.994, 6.863, 14.532], [1.454, 8.202, 14.351], [0.594, 10.332, 16.558], [5.049, 7.459, 16.828], [3.825, 2.367, 18.067], [1.268, 2.178, 18.098], [5.582, 0.97, 14.975], [9.333, 4.201, 20.041], [5.02, 2.843, 12.4]]}, "structure_after_r2SCAN": {"cell_angstrom": [10.5, 10.5, 29.0], "elements": "O Si O O Si O O O O O O O Si Si O O Si Si O O Si O O O O O O Si Si O Si Si O Si Si Si O Si O O O Si Si O O O O O Si Si O O Si Si O O O O O O Si O O O O Si O O O O Si O O O O Hf O O Hf O O O O O O O Hf O O O O O O Hf O O O O Hf O O O Hf Hf O O Hf Hf O O O O O O O O Hf O Hf O Hf Hf O Hf O Hf O Hf O Hf Hf O Hf O O Hf O Hf Hf O O Hf O Hf O O Ge O O Ge Zr Zr O Zr O O Zr Zr O O O O Zr O O O O O", "tags": "111010100010011100000100100111111011000101011111000100100001010010110010122222112211112221212122112212111122211111121222122221212111212122211211111111111111111111111111", "positions_angstrom": [[2.689, 5.351, 10.372], [2.876, 7.425, 13.768], [9.987, 2.131, 11.036], [10.174, 3.996, 5.146], [5.662, 2.883, 10.934], [6.128, 1.006, 5.624], [5.569, 1.501, 10.06], [4.032, 7.667, 8.247], [0.287, 7.834, 7.462], [8.171, 8.088, 7.811], [5.118, -0.007, 12.666], [9.475, 1.37, 5.537], [5.433, 10.312, 6.518], [3.23, 4.083, 9.476], [9.942, 8.454, 9.747], [0.73, 9.054, 11.898], [9.619, 8.668, 8.211], [2.504, 10.096, 6.779], [2.319, 4.42, 5.524], [2.261, 8.677, 5.977], [0.765, 8.012, 5.917], [7.07, 6.822, 9.965], [1.303, 0.606, 6.406], [10.314, 9.224, 5.306], [8.713, 7.896, 11.896], [5.412, 8.695, 6.2], [7.575, 3.194, 5.448], [1.768, 5.498, 11.704], [4.76, 9.174, 11.82], [4.732, 3.891, 10.066], [7.256, 7.387, 11.469], [7.336, 7.052, 14.196], [10.281, 4.248, 9.718], [4.936, 7.294, 6.943], [8.357, 1.873, 10.959], [0.631, 3.22, 10.631], [6.409, 2.52, 7.75], [6.594, 1.3, 8.811], [6.242, 6.45, 7.39], [2.054, 2.931, 9.811], [8.523, 5.543, 8.37], [0.67, 8.019, 10.692], [10.264, 0.127, 6.19], [8.06, 1.185, 9.495], [1.09, 4.044, 11.972], [3.794, 8.234, 12.73], [6.819, 6.447, 12.764], [6.228, 8.616, 11.537], [9.132, 2.937, 5.854], [0.816, 5.0, 5.778], [6.099, 10.469, 8.001], [2.026, 7.833, 9.88], [6.217, 2.586, 6.125], [9.75, 4.507, 8.243], [2.55, 5.986, 13.058], [9.269, 3.171, 7.458], [0.504, 5.069, 7.376], [4.152, 6.164, 6.066], [0.719, 6.55, 5.214], [4.073, 9.364, 10.386], [3.755, 4.588, 6.297], [8.321, 3.886, 15.845], [2.544, 9.824, 8.372], [3.454, 4.271, 7.861], [0.547, 6.561, 11.467], [7.463, 6.754, 8.383], [7.298, 3.17, 10.995], [3.127, 7.363, 17.789], [3.888, 0.28, 6.377], [4.923, 3.544, 5.798], [3.22, 8.659, 9.229], [9.679, 10.195, 7.653], [1.369, 0.332, 19.877], [2.727, 2.192, 21.689], [0.001, 2.184, 21.884], [4.131, 7.433, 22.179], [2.759, 0.435, 23.64], [8.011, 0.435, 23.641], [2.582, 1.898, 19.614], [0.25, 7.119, 16.53], [-0.005, 5.68, 21.888], [8.005, 3.934, 23.655], [3.583, 2.342, 15.448], [8.962, 7.365, 20.085], [3.583, 7.344, 15.243], [3.703, 7.415, 20.143], [9.378, 3.93, 22.18], [2.755, 3.932, 23.65], [0.32, 0.429, 23.699], [3.294, 4.662, 17.521], [2.718, 5.678, 21.692], [8.6, 6.008, 17.866], [7.968, 5.678, 21.694], [7.362, 5.908, 19.534], [7.978, 2.194, 21.694], [0.002, 9.178, 21.88], [6.748, 3.857, 19.546], [4.106, 4.048, 19.98], [1.469, 2.183, 23.272], [8.008, 7.431, 23.645], [0.843, 6.106, 19.191], [5.566, 7.438, 23.709], [10.027, 8.366, 13.313], [1.025, 0.63, 14.554], [6.386, 2.38, 17.291], [8.94, 1.839, 17.849], [4.131, 3.934, 22.179], [6.72, 2.186, 23.276], [5.248, 9.183, 21.888], [9.863, 10.176, 13.904], [3.064, 9.988, 17.72], [6.49, 7.69, 19.464], [5.722, 5.706, 18.076], [1.671, 3.816, 19.712], [5.408, 9.155, 16.85], [0.316, 7.432, 23.704], [5.131, 3.767, 18.234], [5.571, 0.434, 23.702], [9.383, 7.429, 22.176], [5.564, 3.934, 23.708], [7.597, 9.31, 19.651], [4.137, 0.436, 22.176], [2.756, 7.431, 23.647], [6.715, 5.683, 23.28], [5.252, 2.187, 21.886], [7.779, 2.06, 19.553], [5.244, 5.686, 21.893], [2.839, 9.212, 19.55], [2.726, 9.182, 21.691], [2.892, 5.722, 19.33], [10.027, 7.558, 18.357], [8.909, 9.241, 18.119], [1.468, 9.179, 23.272], [6.616, 0.507, 19.438], [7.978, 9.182, 21.692], [7.201, 0.122, 13.829], [0.314, 3.93, 23.706], [9.388, 0.43, 22.174], [6.718, 9.183, 23.274], [3.912, 0.377, 20.106], [0.326, 4.344, 17.207], [1.464, 5.678, 23.276], [0.84, 2.423, 15.28], [2.139, 3.1, 16.629], [6.478, 6.574, 15.462], [7.909, 0.949, 12.198], [0.218, 4.42, 18.987], [9.162, 0.495, 20.056], [7.462, 8.683, 14.176], [7.936, 2.295, 16.423], [4.041, 1.517, 13.572], [9.404, 5.484, 16.1], [2.923, 10.262, 15.255], [4.42, 0.51, 16.56], [2.206, 1.165, 13.049], [8.187, 1.113, 15.236], [1.998, 8.586, 16.434], [0.014, 0.288, 18.304], [1.028, 8.789, 18.62], [8.948, 6.621, 14.429], [1.444, 8.091, 14.273], [0.579, 10.118, 16.423], [5.049, 7.269, 16.776], [3.822, 2.119, 17.965], [1.253, 1.926, 17.973], [5.607, 0.796, 14.918], [9.306, 3.976, 19.9], [5.008, 2.788, 12.404]]}, "run_times": ["melt and quench of 2 cells with the learned potential PET-MAD, 64 runs (168 atoms): 2,061 to 4,903 s each on 4 vCPUs (AMD EPYC, Intel Xeon).", "r²SCAN relaxation, 128 runs (168 atoms): 101 to 600 s each on 16 vCPUs (AMD EPYC, Intel Xeon).", "HSE06 single point, 4 runs (168 atoms): 434 to 776 s each on 16 vCPUs (AMD EPYC, Intel Xeon)."]}